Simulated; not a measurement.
{"formula": "LaNiC2", "space_group": "Amm2", "property": "sound speeds, the Debye temperature, and rough estimates of the thermal conductivity", "method": {"name": "Christoffel's equation for sound, starting from the crystal as relaxed in r²SCAN", "program": "dft", "run_in": "r²SCAN", "by_quantity": ["Debye temperature, longitudinal speed of sound, transverse speed of sound: r²SCAN, from the elastic constants"], "in_general": "The elastic constants, from strained cells in the ground state's own method, give the speeds and the Debye temperature. Cahill's model gives the conductivity of a glass, and Slack's formula a rough one for the crystal, with no scattering calculated and the anharmonicity guessed from Poisson's ratio. In our test on 51 measured crystals, with r²SCAN's elastic constants, Slack's was typically off by a factor of 2.6, either way. The ground state's own program gives the stresses. Our own scripts fit the elastic constants to them, and apply the published formulas."}, "structure": {"cell": {"a": 4.012, "b": 4.535, "c": 6.115}, "sites": [["La", "2a", 0, 0, 0], ["Ni", "2b", 0.5, 0, 0.389], ["C", "4e", 0.5, 0.1495, 0.6986]], "relaxed_in": "r²SCAN", "starting_structure": "a calculated one from the Materials Project"}, "values": {"longitudinal_sound_speed_of_a_polycrystal_in_km/s": 6.16, "shear_sound_speed_of_a_polycrystal_in_km/s": 3.53, "Debye_mean_of_the_sound_speeds_in_km/s": 3.9, "highest_sound_speed_in_any_direction_in_km/s": 6.9, "lowest_sound_speed_in_any_direction_in_km/s": 3.18, "acoustic_impedance_of_a_polycrystal_in_MRayl": 40.7, "Debye_temperature_from_the_elastic_constants_in_K": 483, "least_lattice_thermal_conductivity_at_300_K_by_Cahill's_model_in_W/(m_K)": 1.09, "lattice_thermal_conductivity_at_300_K_by_Slack's_formula_in_W/(m_K)": null}, "notes_on_the_results": {"notes": ["Sound, from the elastic constants by the DFT code's r²SCAN: in a polycrystal 6.16 km/s lengthwise and 3.53 in shear, from a bulk modulus of 141 GPa, a shear modulus of 82.6 GPa and a density of 6.61 g/cm³. Its acoustic impedance is 40.7 MRayl.", "The three waves' speeds in km/s are 5.50, 3.50 and 3.18 along a; 6.79, 4.13 and 3.18 along b; 6.14, 4.13 and 3.50 along c. Over all directions they range from 3.18 to 6.90.", "Debye temperature: 483 K, from a mean speed of 3.90 km/s, which is over the single crystal's directions and weights the slowest waves most.", "Cahill's model gives 1.09 W/(m K) at 300 K for the conductivity that its lattice would have as a glass, which is roughly the least that it could have.", "In r²SCAN it is a metal, whose electrons carry and scatter heat, so Slack's estimate is left out."]}, "run_times": {"this_calculation": ["r²SCAN relaxation in a fixed cell for the elastic constants, 6 runs (4 atoms, 6,498 k-points): from 1.7 min (5 steps) to 2.8 min (6 steps) on 16 vCPUs (AMD EPYC), summing to 12 min."]}}